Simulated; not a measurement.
{"material": "amorphous Al₅₂B₄₈ oxynitride with 24% N", "nominal_atomic_percent": {"Al": 22.23, "B": 20.52, "N": 13.74, "O": 43.51}, "how_its_cells_were_made": "The learned potential PET-MAD-S 1.6 cooled 6 melts of about 101 atoms (starting temperature 3300 to 3800 K) at 91 to 110 K/ps, with its pressure corrected to DFT's, to 45% of their starting temperature, and then to 300 K in a few ps. VASP, in r²SCAN+rVV10 without spin, then relaxed each glass's atoms and volume at 0 K. Springs kept the hot anions from pairing. So fast a quench leaves more disorder than a real glass has, and the composition may really crystallise or unmix.", "cell": "Number 2 of 6. One cell's values scatter about the glass's.", "atoms_in_the_cell": {"Al": 23, "B": 21, "N": 14, "O": 45}, "structure": {"method": "A learned potential's quench, last relaxed in r²SCAN+rVV10 by our DFT code.", "cubic_cell_side_angstrom": 10.221, "positions_angstrom": {"Al": [[10.2, 2.97, 8.35], [2.67, 2.38, 3.21], [3.99, 2.53, 9.88], [10.16, 8.1, 2.7], [8.07, 0.57, 3.15], [8.55, 3.13, 0.84], [5.8, 9.55, 7.66], [7.32, 8.23, 9.8], [9.91, 0.98, 5.86], [3.36, 4.41, 5.45], [3.4, 8.4, 3.14], [3.59, 9.44, 6.04], [1.83, 7.59, 7.89], [2.55, 4.61, 1.32], [6.3, 5.7, 5.54], [9.47, 6.6, 8.16], [5.73, 3.17, 3.83], [0.43, 8.53, 5.7], [4.91, 2.12, 7.0], [0.59, 1.8, 1.33], [5.17, 0.29, 3.39], [7.82, 2.71, 5.66], [0.28, 0.01, 8.46]], "B": [[9.28, 9.89, 0.86], [2.42, 3.25, 7.81], [1.34, 9.24, 0.17], [1.41, 10.01, 3.65], [6.49, 1.73, 9.24], [4.62, 7.48, 9.39], [8.96, 2.81, 3.61], [8.3, 6.06, 1.49], [6.36, 2.26, 1.49], [4.92, 5.27, 10.16], [0.66, 3.72, 4.88], [7.36, 5.58, 9.58], [8.38, 8.98, 7.19], [4.24, 5.58, 3.48], [7.32, 9.97, 5.3], [8.47, 7.07, 3.95], [1.11, 5.87, 5.96], [4.55, 7.07, 7.18], [8.03, 4.3, 7.49], [0.92, 6.77, 0.32], [3.71, 10.1, 1.04]], "N": [[9.65, 9.55, 6.96], [0.44, 6.86, 6.75], [8.84, 6.83, 2.59], [8.3, 5.22, 8.53], [8.23, 0.86, 5.07], [0.31, 0.2, 0.24], [9.83, 2.76, 4.84], [7.18, 9.22, 6.49], [4.98, 4.8, 4.52], [7.71, 6.63, 0.3], [5.59, 8.43, 9.15], [7.06, 2.22, 0.23], [1.61, 8.63, 3.33], [9.21, 2.16, 2.35]], "O": [[7.43, 6.64, 4.68], [1.39, 5.82, 1.11], [3.5, 3.3, 6.86], [4.74, 8.22, 6.52], [3.37, 4.76, 2.81], [8.35, 8.01, 8.26], [1.69, 0.91, 2.85], [6.11, 4.95, 9.62], [0.37, 5.02, 5.17], [5.26, 5.98, 6.96], [3.93, 4.28, 0.16], [6.75, 0.68, 8.46], [5.99, 2.43, 5.68], [9.25, 9.7, 2.28], [0.76, 6.58, 9.19], [2.49, 5.84, 5.91], [0.63, 8.03, 0.84], [4.45, 9.49, 2.05], [7.64, 3.27, 3.93], [3.61, 7.14, 8.31], [4.25, 6.91, 3.35], [2.03, 3.36, 4.63], [6.64, 9.71, 4.09], [5.33, 2.47, 8.72], [8.59, 3.02, 7.49], [5.79, 3.34, 2.03], [8.46, 4.7, 1.45], [1.46, 9.01, 8.94], [0.84, 0.04, 4.88], [0.45, 1.49, 7.51], [8.19, 9.59, 0.19], [2.11, 8.72, 6.49], [4.31, 1.94, 3.66], [4.5, 6.55, 0.2], [2.59, 2.46, 8.88], [2.65, 9.35, 0.69], [6.51, 1.14, 2.38], [10.02, 2.84, 10.09], [1.98, 2.96, 1.63], [4.42, 0.44, 7.01], [1.28, 3.96, 7.64], [4.06, 1.13, 0.64], [3.9, 9.65, 4.37], [9.42, 8.05, 4.46], [7.39, 4.49, 6.3]]}}, "density": {"method": "The volume that VASP's r²SCAN+rVV10 gave after the learned potential's quench.", "known_error": "It was 4% from the measured density (root mean square) in 45 oxide glasses and dense films.", "g_per_cm3": 2.74}, "thermal_conductivity": {"method": "Calculated by the harmonic theory of Allen and Feldman, in r²SCAN+rVV10 without spin, by our plane-wave PAW DFT code. That relaxed the cell's atoms again at its volume, to 0.003 eV/Å, and found its force constants by perturbation theory, at 500 eV and Γ. They were interpolated to 4×4×4 wavevectors, with the long-ranged forces of the Born charges. A mode's diffusivity sums its couplings to the others by the heat flux, and we gave that sum's delta function a Gaussian's standard deviation of 1.8 meV, which is four spacings of the lower half of the modes. The modes have Bose–Einstein statistics, and the structure is frozen at every temperature. Anharmonicity, the long free paths of sound waves, any electrons' heat and a film's interfaces are left out.", "known_error": "It usually reads low, and it failed its check on films. For about 55 bulk oxide glasses at room temperature, it gave a median 0.8 of the measured value, and 0.65 to 1.1 for eight in ten. About a quarter of those were measured as diffusivities, which we multiplied by our own heat capacities. For 19 oxide and nitride films the median was 0.8 too, but that range was 0.5 to 1.6, and it predicted the changes between one laboratory's films no better than assuming none. In–Zn and In–Ga–Zn oxides read 0.45 to 0.75, and no oxide of Hf or Zr could be checked. Other temperatures are nearly unchecked, and the cold values can be much lower still, as Si₃N₄'s was at 100 K.", "at_300_k_w_per_m_k": 1.12, "along_x_y_and_z_at_300_k_w_per_m_k": [1.13, 1.09, 1.13], "by_temperature_w_per_m_k": {"100 K": 0.462, "150 K": 0.703, "200 K": 0.883, "250 K": 1.02, "300 K": 1.12, "400 K": 1.25, "500 K": 1.34, "600 K": 1.39}}, "dielectric_response": {"method": "Perturbation theory in r²SCAN+rVV10 by our DFT code, on a shifted 2×2×2 mesh, with the ions' part from the harmonic modes at Γ. One soft mode can dominate that part in a cell.", "known_error": "These weren't themselves checked against measurements. In 356 oxide cells both constants were a median 2% above those of a method in VASP, whose static constant erred by about 25% against measured oxides. That one was 1.6 to 1.8 times too high for five of nine films with much La or Zr, and only 0.4 to 0.6 of the four highest measured constants, those of Nb₂O₅, SrTa₂O₆, LaLuO₃ and a bismuth borate.", "electronic_dielectric_constant": 2.94, "static_dielectric_constant": 6.98, "mean_born_charges_e": {"Al": 2.82, "B": 2.17, "N": -2.08, "O": -1.8}}, "run_times": ["r²SCAN+rVV10 relaxation, perturbation theory with a field and Allen–Feldman sums in our DFT code (103 atoms): 366 s on 16 vCPUs (AMD EPYC)."]}